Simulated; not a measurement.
{"formula": "SrMg14NiO16", "space_group": "Pmmm", "property": "Bader charges", "method": {"name": "r²SCAN+U (U = 2.4 eV on Ni), with Bader's analysis of the density", "program": "our DFT code", "known_error": "In our tests on over 100 crystals, our DFT code's and VASP's mean charges of an element differed by 0.01 e in the median, and by about 0.3 e at most, in perchlorates, where our DFT code's match a calculation with all the electrons."}, "notes": ["Sites are numbered by element in the order of the structure's list, and are given only where an element's atoms differ by 0.05 e or more.", "A Bader charge is not an oxidation state: in a salt it's usually smaller, and in an alloy it also counts how the atoms share the space.", "Our own script averages the atoms' charges, and gives any maximum of the density on a bond between two like atoms of a non-metal or metalloid to those atoms.", "The remaining notes are on the crystal's structure and ground state.", "In our tests on oxides of divalent Mn or Ni, the gap in r²SCAN with a U was mostly too narrow, by up to 1.8 eV.", "r²SCAN+U can choose the wrong magnetic order, or give one to a crystal that really has none."], "structure": {"cell": {"a": 4.338, "b": 8.54, "c": 8.552}, "sites": [["Sr", "1a", 0, 0, 0], ["Mg", "1c", 0, 0, 0.5], ["Mg", "1g", 0, 0.5, 0.5], ["Mg", "2o", 0.5, 0.2604, 0], ["Mg", "2p", 0.5, 0.2517, 0.5], ["Mg", "2s", 0.5, 0, 0.2595], ["Mg", "2t", 0.5, 0.5, 0.2499], ["Mg", "4u", 0, 0.2561, 0.2553], ["Ni", "1e", 0, 0.5, 0], ["O", "1b", 0.5, 0, 0], ["O", "1d", 0.5, 0, 0.5], ["O", "1f", 0.5, 0.5, 0], ["O", "1h", 0.5, 0.5, 0.5], ["O", "2m", 0, 0.2709, 0], ["O", "2n", 0, 0.2547, 0.5], ["O", "2q", 0, 0, 0.2719], ["O", "2r", 0, 0.5, 0.2557], ["O", "4v", 0.5, 0.2505, 0.2497]], "relaxed_in": "r²SCAN+U (U = 2.4 eV on Ni)", "starting_structure": "a calculated one from the Materials Project"}, "values": {"mean_charges_e": {"Sr": 1.46, "Mg": 1.74, "Ni": 1.24, "O": -1.7}, "charges_of_unlike_sites_e": {"O1": -1.63, "O2": -1.74, "O3": -1.6, "O4": -1.74, "O5": -1.59, "O6": -1.74, "O7": -1.7, "O8": -1.68, "O9": -1.75}, "mean_basin_volumes_Å3": {"Sr": 12.9, "Mg": 4.6, "Ni": 8.7, "O": 14.4}}, "ground_state": {"method": "r²SCAN+U", "program": "our DFT code", "energy_above_hull_meV_per_atom": 98, "magnetic_order": "antiferromagnetic"}, "run_times": {"this_property": ["Our DFT code, r²SCAN+U single point with Bader charges (64 atoms, 81 k-points, spin-polarised): 2.2 min on 16 vCPUs (Intel Xeon)."]}}